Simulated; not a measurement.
{"formula": "RhNb3(PO4)6", "space_group": "R3", "property": "spin–orbit splittings at the band edges", "method": {"name": "r²SCAN with spin–orbit coupling", "program": "dft", "known_error": "In our tests on 11 semiconductors with no atom heavier than tellurium, r²SCAN's split-off energies were typically 5% under the measured ones (in Carrier and Wei, arXiv:cond-mat/0403409), while its gaps are usually too narrow, and its spin splittings have had only one test against measurement (Sakano et al., arXiv:1205.3005)."}, "notes": ["The bands, and so the gap, were made self-consistent with spin–orbit coupling, with no atom moved.", "Coordinates of k are in the reciprocal axes of the conventional cell.", "The remaining notes are on the crystal's structure and ground state.", "In our tests on compounds of Rh, Ir, Pd, Pt or Au with oxygen or a halogen, the gap in r²SCAN was typically 30 to 50% narrower than HSE06's, which may itself be too wide."], "caution": "Some of these results are doubtful; see the notes after them.", "values": {"r²SCAN_gap_without_the_coupling_eV": 2.0, "r²SCAN_gap_with_the_coupling_eV": 1.88, "valence_top_at": "near k = (0.08, 0.08, 1)", "conduction_bottom_at": "near k = (0.5, −0.44, 0.94)", "valence_split_off_energy_eV": 0.21, "valence_spin_splitting_meV": 16, "valence_spin_splitting_coefficient_α_eV_Å": 0.07, "conduction_spin_splitting_meV": 10, "conduction_spin_splitting_coefficient_α_eV_Å": 0.1}, "structure": {"cell": {"a": 8.567, "c": 22.302}, "sites": [["Rh", "3a", 0, 0, 0.0021], ["Nb", "3a", 0, 0, 0.217], ["Nb", "3a", 0, 0, 0.4987], ["Nb", "3a", 0, 0, 0.7131], ["P", "9b", 0.0056, 0.2798, 0.1044], ["P", "9b", 0.0082, 0.7183, 0.6076], ["O", "9b", 0.001, 0.8131, 0.2661], ["O", "9b", 0.0073, 0.8185, 0.5504], ["O", "9b", 0.0586, 0.2168, 0.7595], ["O", "9b", 0.0746, 0.2202, 0.0524], ["O", "9b", 0.1466, 0.4786, 0.1162], ["O", "9b", 0.1588, 0.4743, 0.8293], ["O", "9b", 0.1774, 0.7163, 0.3271], ["O", "9b", 0.1909, 0.7384, 0.6143]], "relaxed_in": "r²SCAN", "starting_structure": "a guess, made by putting other elements into another crystal's structure, and relaxing or resizing it with learned potentials"}, "ground_state": {"method": "r²SCAN", "program": "dft", "energy_above_hull_meV_per_atom": 0, "magnetic_order": "none"}, "notes_on_the_results": {"notes": ["r²SCAN's gap with the coupling, 1.88 eV, is well under HSE06's with spin–orbit coupling, 3.23, which can make the spin splittings many times too large.", "Without the coupling, the valence edge at Γ has three levels within 52 meV. With it, the second pair of levels there lies 201 meV lower than the first, and the third 233 meV lower. That fits one threefold level which the crystal field has split, with a split-off energy of 212 meV, though the levels' orbitals weren't examined. The coupling has the reverse of its sign in p orbitals, so papers often give this energy a minus sign.", "Without the coupling, the conduction edge isn't a threefold level that lies clear of the other bands, so it gets no split-off energy.", "Spins at the valence edge: the band's two branches lie 16 meV apart. The edge lies 0.187 Å⁻¹ from the zone-boundary point k = (0, 0, 1.5), where time reversal makes them meet, and 5.4 meV higher than the band there. Near that point they part by 2αk, with a linear coefficient α of 0.07 eV Å along [0 0 1] and under 0.05 across it. The spins point towards the point or away from it, in a radial pattern. Their component along any one axis makes up at most 58% of their squared length, with each direction of k weighted by its splitting squared. But the spin–orbit field that splits the branches keeps less to one axis than the spins do, since they follow it more fully along some axes than along others. The field's share, which is the largest α² over the sum of α² along α's three principal axes, is 53%, and counts as the overall share. Rashba's pattern makes up 7% of the spins' squared length, with the same weights.", "Spins at the conduction edge: the band's two branches lie 9.8 meV apart. The edge lies 0.056 Å⁻¹ from the zone-boundary point k = (0, 0.5, 1), where time reversal makes them meet, and 1.8 meV lower than the band there. Near that point they part by 2αk, with a linear coefficient α of 0.10 eV Å roughly along [3 0 1], under 0.05 roughly along [3 2 −1], and next to nothing at right angles to both. The spins point towards the point or away from it, in a radial pattern. Their component along any one axis makes up at most 83% of their squared length, with each direction of k weighted by its splitting squared. The points that are equivalent to it, or nearly, have other axes, and over them all the share is 63%. Rashba's pattern makes up 10% of the spins' squared length, with the same weights."]}, "run_times": {"this_property": ["r²SCAN+SOC single point with band energies (34 atoms, 25 k-points, with a search for the band edges over many further k-points): 95 s on 16 vCPUs (AMD EPYC)."]}}